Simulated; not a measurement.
{"formula": "ScRu3Ga2", "space_group": "Cmmm", "property": "Bader charges", "method": {"name": "r²SCAN, with Bader's analysis of the density", "program": "our DFT code", "known_error": "In our tests on over 100 crystals, our DFT code's and VASP's mean charges of an element differed by 0.01 e in the median, and by about 0.3 e at most, in perchlorates, where our DFT code's match a calculation with all the electrons."}, "notes": ["Sites are numbered by element in the order of the structure's list, and are given only where an element's atoms differ by 0.05 e or more.", "A Bader charge is not an oxidation state: in a salt it's usually smaller, and in an alloy it also counts how the atoms share the space.", "Our own script averages the atoms' charges, and gives any maximum of the density on a bond between two like atoms of a non-metal or metalloid to those atoms.", "Electrons between the atoms, as in an electride, count as an atom's unless the density has a maximum there."], "caution": "The crystal's structure or ground state is in some doubt; see the notes after the results.", "values": {"mean_charges_e": {"Sc": 1.52, "Ru": -0.73, "Ga": 0.33}, "charges_of_unlike_sites_e": {"Ru1": -0.95, "Ru2": -0.62}, "mean_basin_volumes_Å3": {"Sc": 9.4, "Ru": 17.7, "Ga": 12.0}}, "structure": {"cell": {"a": 4.29, "b": 12.914, "c": 3.126}, "sites": [["Sc", "2a", 0, 0, 0], ["Ru", "2c", 0.5, 0, 0.5], ["Ru", "4j", 0, 0.1814, 0.5], ["Ga", "4i", 0, 0.3418, 0]], "relaxed_in": "r²SCAN", "starting_structure": "a calculated one from the Alexandria database"}, "ground_state": {"method": "r²SCAN", "program": "our DFT code", "energy_above_hull_meV_per_atom": 7, "magnetic_order": "ferromagnetic", "kind_of_order_is_decided_in_this_method": false}, "notes_on_the_results": {"notes": ["The remaining notes are on the crystal's structure and ground state.", "The crystal lies 7 meV per atom above another structure of this formula, one built by analogy with a form of HfRu₃Ga₂, in space group P-3m1.", "The magnetic order is undecided, since the lowest states are too close to rank with confidence. DFT often gives a metal weak moments that the real one lacks, so this one's may not be real.", "The ground state leaves out spin–orbit coupling, which is strong on Ru, and can change or remove the moments, and with them the order and any gap."]}, "run_times": {"this_property": ["Our DFT code, r²SCAN single point with Bader charges (6 atoms, 960 k-points, spin-polarised): 88 s on 4 vCPUs (AMD EPYC)."]}}